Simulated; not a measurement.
{"title": "Diffusion of Cr through IrSi, by Ir vacancies", "series": ["Cr in silicides, on a metal's site", "Guests in IrSi, on the Ir site"], "method": "Plane-wave PAW DFT in our DFT code, in a neutral periodic cell of the ideal crystal, of fixed size, at 0 K, with no zero-point energy or spin–orbit coupling. The learned potential PET-OMat-S 1.0 proposed starting structures, and gives none of the values. r²SCAN relaxed them with quicker settings: a 2×2×2 k-mesh, a smearing of 0.2 eV, coarser grids, larger cores for a host's late metals, and plane waves that fade out around 390 eV. r²SCAN's energies are single points at those structures, on a 6×6×5 mesh (interpolated from a coarser one) with that cutoff at 570 eV and a search for lower electronic and magnetic states, and are extrapolated from a smearing of 0.1 eV to none. PBEsol, RPBE and optB86b-vdW gave single points on the coarse mesh, with spin only where r²SCAN has moments and with those structures stretched to each one's own lattice, and take r²SCAN's correction for the mesh.", "search": "The potential found 19 forms and tried 107 paths between them. r²SCAN then made 17 relaxations, screened the saddles that could matter by single points, and made 17 climbing-image elastic bands, from bent starts. No saddle's vibrations were calculated. The search allows one vacancy, within 5.1 Å of the guest, and at most one host atom on a wrong site, so it leaves out clusters of vacancies. This is diffusion through the perfect lattice, while in a real film grain boundaries are often much faster.", "definitions": "The migration barrier is the highest saddle of the lowest path found on which the guest can travel without end, over the defect's lowest form. The pair has to travel as a whole, so the vacancy must also get round the guest, or leave it and come back. A binding energy is positive where the two attract. The activation energies are the highest saddle over the lone guest on its site, with and without the cost of making the vacancy, and hold at low temperature while few guests are paired. But where a vacancy costs less than the binding energy, most guests on these sites are paired in equilibrium, so the one with equilibrium vacancies counts from the pair, and equals the migration barrier. Clusters aren't allowed for. A guest that prefers another sort of site has to pay that difference too. A removed host atom goes to a reservoir at either of two limits. Each is where the host meets that pure element (face-centred cubic Ir; diamond-cubic Si) or, if that comes first, where the other element's vacancies cost nothing. Each method has its own limits, which are named as in r²SCAN. These are outer bounds, which ignore antisites, the host's other compounds and any that the guest would form. A relaxation volume is by how much the defect would swell the crystal at a fixed shape (which the bulk modulus also assumes), and directions are on the conventional cell's three axes.", "known_errors": "Against measurements, the main method's activation energies with equilibrium vacancies, taken at a pure element's chemical potential or midway between the two and not at these records' narrower limits, were 51% off on average (2.25 eV, and at worst 101% too high, for Mo in MoSi₂) for 10 cases in TiC, ZrC, NbC, NiAl, MoSi₂, TiSi₂, CoSi₂ and TiN, and 9 were too high. That misses our mark for the values. The other functionals erred alike. The cell's size and the search's limits explain a part. The rest, which wasn't tested, is probably that real samples are off stoichiometry, and diffuse by clusters of defects or along boundaries. So diffusion in a real film may be many decades faster. The barrier wasn't checked apart from the other terms. In tests, a final mesh 1.6 times as dense moved 9 barriers by 0.01 eV on average (0.4% of their size, and 0.03 eV at most), and 21 vacancies' formation energies by 0.03 eV on average (1.4% of their size, and 0.13 eV at most). Cells of twice the size moved 14 barriers by 0.09 eV on average (3.0% of their size, and 0.39 eV at most), and 12 vacancies' formation energies by 0.07 eV on average (2.3% of their size, and 0.29 eV at most). VASP in our DFT code's place moved 7 barriers by 0.01 eV on average (0.3% of their size, and 0.02 eV at most), and 4 vacancies' formation energies by 0.01 eV on average (0.3% of their size, and 0.02 eV at most). The search can miss a lower path or form. Of 53 routes that a test searched again, twice as hard and with other potentials, 4 ended with a saddle or a resting form over 0.1 eV lower, and 2 with one that much higher, by up to 23% of the barrier. Binding energies are less sure in proportion. The denser mesh moved 7 of them by 0.03 eV on average (9% of their size, and 0.06 eV at most), and the larger cells moved 10 by 0.04 eV (10%, and 0.14 eV at most).", "host": {"name": "IrSi", "structure": "MnP type", "space_group": "Pnma (62)", "r²SCAN lattice constants, Å": [5.54, 3.259, 6.265], "r²SCAN bulk modulus, GPa": 242, "supercell": "96 sites, at least 11.61 Å from their images", "formation energy, eV per atom": {"r²SCAN": -0.73, "PBEsol": -0.73, "RPBE": -0.66, "optB86b-vdW": -0.65}, "r²SCAN mean Bader charges, e": {"Ir": -1.32, "Si": 1.32}, "r²SCAN chemical potentials, in eV from the pure elements'": {"Ir-rich": {"Ir": 0.0, "Si": -1.46}, "Si-rich": {"Ir": -1.46, "Si": 0.0}}}, "values": {"migration barrier, eV": {"r²SCAN": 3.18, "PBEsol": 3.13, "RPBE": 2.82, "optB86b-vdW": 2.83}, "vacancy's formation energy, eV": {"against pure Ir": {"r²SCAN": 1.83, "PBEsol": 1.8, "RPBE": 1.65, "optB86b-vdW": 1.65}, "Ir-rich": {"r²SCAN": 1.83, "PBEsol": 1.8, "RPBE": 1.65, "optB86b-vdW": 1.65}, "Si-rich": {"r²SCAN": 0.37, "PBEsol": 0.34, "RPBE": 0.32, "optB86b-vdW": 0.36}}, "activation energy with equilibrium vacancies, eV": {"Ir-rich": {"r²SCAN": 4.83, "PBEsol": 4.82, "RPBE": 4.35, "optB86b-vdW": 4.38}, "Si-rich": {"r²SCAN": 3.37, "PBEsol": 3.37, "RPBE": 3.02, "optB86b-vdW": 3.08}}, "binding energy of the lowest pair, eV": {"r²SCAN": 0.18, "PBEsol": 0.11, "RPBE": 0.12, "optB86b-vdW": 0.11}, "activation energy at a fixed concentration of vacancies, eV": {"r²SCAN": 3.0, "PBEsol": 3.03, "RPBE": 2.71, "optB86b-vdW": 2.72}, "r²SCAN binding energy of a pair 4.48 Å apart, partly with the quicker settings, eV": 0.0, "the path's highest hop that moves the guest": {"in which": "the guest moves 4.35 Å", "its top over the lowest pair, eV": {"r²SCAN": 3.18, "PBEsol": 3.25, "RPBE": 2.87, "optB86b-vdW": 2.95}}, "directions": "That barrier is for travel along [0 1 0] or any equivalent. A vacancy that goes further than 5.1 Å from the guest wasn't tried, and might open more directions at that barrier.", "migration barrier in all three dimensions (an upper bound), eV": {"r²SCAN": 3.21, "PBEsol": 3.25, "RPBE": 2.87, "optB86b-vdW": 2.95}, "agreement": "r²SCAN, PBEsol, RPBE and optB86b-vdW put the migration barrier from 2.82 to 3.18 eV, a spread of 11% of r²SCAN's value."}, "rates": {"about": "Each is log₁₀ of a rate in s⁻¹, as ν exp(−E/kT) with that functional's energy. ν is 3.9 THz, the frequency in a sine-shaped well of the limiting hop's r²SCAN height, length and mass. That leaves out the entropy and the number of equivalent hops, which can add two or more decades, and an error of 0.1 eV is 0.75 decades at 400 °C.", "one pair's passages over the highest saddle": {"100 °C": {"r²SCAN": -30.3, "PBEsol": -29.7, "RPBE": -25.6, "optB86b-vdW": -25.7}, "400 °C": {"r²SCAN": -11.2, "PBEsol": -10.9, "RPBE": -8.6, "optB86b-vdW": -8.6}, "800 °C": {"r²SCAN": -2.3, "PBEsol": -2.1, "RPBE": -0.7, "optB86b-vdW": -0.7}}}, "the lowest form, in r²SCAN": {"form": "The guest is on a site of Ir, 0.03 Å from its centre. Empty site: Ir (4.1 Å from the guest).", "guest's nearest atoms' distances, Å": {"Si": [2.44, 2.5, 2.53, 2.54, 2.6, 2.6], "Ir": [2.74, 2.79, 2.93, 2.94, 3.15]}, "guest's Bader charge, e": 0.87, "guest's Bader volume, Å³": 10.4, "guest's moment, μB": 2.93, "relaxation volume, Å³": -4.3, "atoms around the guest (x y z from it, Å)": "Si -1.07 1.57 1.53; Si -1.08 -1.67 1.51; Si 0.98 0.10 2.33; Si -1.86 0.01 -1.73; Si 1.78 -1.67 -0.89; Si 1.81 1.67 -0.86; Ir 2.68 -0.03 0.56; Ir -2.72 -0.02 0.58; Ir -0.03 1.56 -2.48; Ir -0.03 -1.53 -2.51; Ir -0.01 3.15 0.12; Ir -0.01 -3.20 0.03"}, "the highest saddle, in r²SCAN": {"on a hop in which": "the guest moves 4.35 Å", "guest's nearest atoms' distances, Å": {"Si": [2.29, 2.3, 2.51, 2.69, 2.89], "Ir": [2.49, 2.51, 2.54]}, "guest's Bader charge, e": 0.76, "guest's Bader volume, Å³": 11.0, "guest's moment, μB": 2.87, "relaxation volume, Å³": 8.6, "atoms around the guest (x y z from it, Å)": "Si -0.76 -1.46 -1.59; Si 0.06 0.71 2.19; Ir -1.68 -1.43 1.14; Si -0.38 2.12 -1.28; Ir 1.21 0.31 -2.18; Ir 1.13 2.21 0.56; Si -2.65 0.33 -0.29; Si 2.85 0.37 -0.36; Ir -1.58 0.52 -2.53; Si 0.08 -2.84 1.91"}, "path": {"about": "Energies here are r²SCAN's with the quicker settings, over form A, which is the lowest with the final ones. These hops can be repeated without end, and each round advances the guest by 1.63 Å along [0 1 0] on average.", "forms": {"A": {"energy, eV": 0.0, "form": "The guest is on a site of Ir, 0.03 Å from its centre. Empty site: Ir (4.1 Å from the guest)."}, "B": {"energy, eV": 0.18, "form": "The guest is on a site of Ir, 0.08 Å from its centre. Empty site: Ir (4.5 Å from the guest)."}, "C": {"energy, eV": 0.17, "form": "The guest is on a site of Ir, 0.08 Å from its centre. Empty site: Ir (4.3 Å from the guest)."}, "D": {"energy, eV": 0.13, "form": "The guest is on a site of Ir, 0.1 Å from its centre. Empty site: Ir (4.3 Å from the guest)."}, "E": {"energy, eV": 0.65, "form": "The guest is on a site of Ir, 0.11 Å from its centre. Empty site: Ir (3.3 Å from the guest)."}}, "hops": [{"from": "A", "to": "A", "in which": "the guest moves 4.08 Å", "top, eV": 2.63}, {"from": "A", "to": "B", "in which": "an atom of Ir moves 2.66 Å", "top, eV": 2.98}, {"from": "B", "to": "C", "in which": "an atom of Ir moves 2.91 Å", "top, eV": 3.19}, {"from": "C", "to": "D", "in which": "the guest moves 4.35 Å", "top, eV": 3.17}, {"from": "D", "to": "E", "in which": "an atom of Ir moves 2.66 Å", "top, eV": 3.16}, {"from": "E", "to": "E", "in which": "the guest moves 3.34 Å", "top, eV": 2.73}, {"from": "E", "to": "D", "in which": "an atom of Ir moves 2.66 Å", "top, eV": 3.16}, {"from": "D", "to": "C", "in which": "the guest moves 4.35 Å", "top, eV": 3.17}, {"from": "C", "to": "B", "in which": "an atom of Ir moves 2.91 Å", "top, eV": 3.19}, {"from": "B", "to": "A", "in which": "an atom of Ir moves 2.66 Å", "top, eV": 2.98}]}, "run_times": ["r²SCAN relaxation of the perfect supercell, in our DFT code (96 atoms): 40 s on 16 vCPUs (AMD EPYC).", "r²SCAN single points at the full cutoff, on the fine mesh with a search for lower electronic states, and on the coarse mesh, in our DFT code, 10 runs (95 to 96 atoms): 26 to 37 s each on one H100.", "single points in PBEsol, RPBE, optB86b-vdW, in our DFT code, 4 runs (95 to 96 atoms): 10 to 128 s each on one H100.", "relaxations of a reference crystal or molecule in each functional, in our DFT code, 8 runs (1 to 8 atoms): 8 to 105 s each on 8 vCPUs (AMD EPYC, AMD EPYC 9755).", "a search for forms and paths with the learned potential PET-OMat-S 1.0, which only proposes structures (95 atoms): 1,385 s on 8 vCPUs (Intel Xeon).", "a stretch of the search for the lowest path, which is many r²SCAN relaxations and elastic bands, in our DFT code (95 atoms): 637 s on one H100.", "a search for single sites' forms with the learned potential PET-OMat-S 1.0, which only proposes structures, 2 runs (95 to 96 atoms): 49 to 237 s each on 4 vCPUs (AMD EPYC, Intel Xeon).", "r²SCAN relaxations of one site, in our DFT code, 2 runs (95 to 96 atoms): 61 to 178 s each on 8 vCPUs (AMD EPYC, AMD EPYC 9755)."]}